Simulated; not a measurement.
{"formula": "Ta3N5", "space_group": "Cmcm", "property": "a dopant's or impurity's charge states, levels and formation energy", "of": {"defect": "Mn on Ta's site", "site": ["Ta", "8f", 0, 0.1334, 0.56]}, "series": ["Guests on Ta's site in Ta3N5 (Cmcm)", "Mn on Ta's site in different crystals"], "results": {"r²SCAN": {"method": {"name": "r²SCAN supercell at one k-point, searched from several starting structures in PBEsol, corrected for its size, and set against HSE06's band edges, with the energies of the states that are stable or nearly so from a larger supercell of 160 atoms", "program": "VASP 6.6.1 for the supercells and the alignment of the band edges, and our DFT code for the host's permittivities, gap in HSE06 and competing phases, with our own scripts for the search, the relaxations and the size correction", "known_error": "As it's run here, against 45 measured levels of 3d metals on a site (19 in Si or Ge), this method was 0.21 eV off on average, or 17% of the gap (101% at worst), and mostly too high, where guessing mid-gap is 24% off. Any that it didn't find in the gap (8) count as at its edge. That missed our pass mark, since it often mistook the change from one guest to another. As it's run here, 30 levels of 3d metals were 0.19 eV from measured ones on average, or 22% of their mean depth, and mostly too high. Any that it didn't find in the gap (1) count as at its edge. The tests of the method as it's run here weren't blind: the calculation, and our rules for which values count, were refined after results on those cases had been seen, though nothing was fitted to them. With earlier builds and no larger supercell, a blind test passed our mark on 28 levels of Ti to Cu, nearly all in tetrahedral semiconductors, whose depths were 0.18 eV from measured ones on average (21% of the mean depth), though both in gaps of over 3.5 eV were 0.8 eV too high. Formation energies were checked only for 8 interstitial 3d metals in Si, and were 0.43 eV (16%) from measured ones on average, and mostly too low.", "formation_energies": "They are VASP's, all raised by 0.03 eV, which is our DFT code's difference from it on single points at a charge of −1, each with its own elements. That is because VASP's PAW files here are lighter."}, "values": {"host_band_gap_in_HSE06_eV": 2.27, "stable_charges": [1, -1, -2], "further_charges_may_be_stable": true, "transition_levels": [{"charges": "+1/-1", "above_valence_band_eV": 0.34, "below_conduction_band_eV": 1.93}, {"charges": "-1/-2", "above_valence_band_eV": 1.78, "below_conduction_band_eV": 0.49}], "formation_energy_with_fermi_level_at_valence_band_top_eV": {"+2": 2.92, "+1": 2.88, "0": 3.28, "-1": 3.56, "-2": 5.34}, "formation_energy_with_fermi_level_in_mid_gap_eV": 2.42, "growth_for_these_energies": {"chemical_potentials_from_elements_at_0_K_eV": {"Mn": -0.46, "Ta": -1.74}, "in_equilibrium_with": ["solid Mn₃N₂ from the Materials Project", "solid Ta₃N₄ (structure from our own calculations)"]}, "unpaired_electrons": {"+1": 1, "-1": 3, "-2": 4}, "capture_of_a_carrier": {"charge_before": -2, "captures": "hole", "zero_phonon_line_eV": 1.78, "relaxation_energy_eV": 0.58, "mean_phonon_energy_meV": 60, "huang_rhys_factor": 9.7, "classical_barrier_to_nonradiative_capture_eV": 0.61, "emission_peak_if_radiative_eV": 1.2, "emission_width_at_300_K_eV": 0.49}}, "bader_charges": {"method": "Bader's partition of r²SCAN's density in our DFT code, on VASP's structures and spins, in units of e. They are usually much smaller than formal charges.", "by_the_cell's_charge": {"+1": {"guest": 1.75, "atom_that_it_replaces": 2.69, "nearest_neighbours": [{"element": "N", "count": 4, "mean_charge": -1.34, "in_the_perfect_crystal": -1.61}]}, "−1": {"guest": 1.73, "atom_that_it_replaces": 2.69, "nearest_neighbours": [{"element": "N", "count": 6, "mean_charge": -1.53, "in_the_perfect_crystal": -1.63}]}, "−2": {"guest": 1.6, "atom_that_it_replaces": 2.69, "nearest_neighbours": [{"element": "N", "count": 5, "mean_charge": -1.56, "in_the_perfect_crystal": -1.62}]}}}, "second_code": {"method": "Our DFT code repeated the stable states in r²SCAN as single points on VASP's structures and spins, with its own PAW files and its own energies of the elements. It then searched each for a lower electronic state, with the spin free and the atoms held. The structures, the band edges, any change in a larger supercell and any hydrogen-like estimate are taken from the first calculation, so those aren't checked.", "levels_above_valence_band": {"(+1/−1)": {"VASP_eV": 0.34, "dft_eV": 0.36, "difference_as_percent_of_the_gap": 1.1}, "(−1/−2)": {"VASP_eV": 1.78, "dft_eV": 1.77, "difference_as_percent_of_the_gap": -0.4}}, "formation_energy_from_the_elements_in_mid_gap": {"VASP_eV": 3.67, "dft_eV": 3.7, "difference_as_percent": 0.9}, "search_by_charge": {"+1": "It found no state more than 0.05 eV lower.", "−1": "It found no state more than 0.05 eV lower.", "−2": "It found no state more than 0.05 eV lower."}}}, "HSE06": {"method": {"name": "HSE06 supercell at one k-point, with the atoms relaxed from where r²SCAN left them after a search in PBEsol, and corrected for its size, with r²SCAN's changes of energy in a larger supercell of 160 atoms", "program": "Our DFT code, after the semilocal runs in VASP 6.6.1, with our own scripts for the search, the relaxations and the size correction", "known_error": "As it's run here, against 45 measured levels of 3d metals on a site (19 in Si or Ge), this method was 0.18 eV off on average, or 16% of the gap (101% at worst), where guessing mid-gap is 24% off. Any that it didn't find in the gap (7) count as at its edge. That missed our pass mark, since it often mistook the change from one guest to another. As it's run here, 30 levels of 3d metals were 0.18 eV from measured ones on average, or 21% of their mean depth. Any that it didn't find in the gap (5) count as at its edge. The tests of the method as it's run here weren't blind: the calculation, and our rules for which values count, were refined after results on those cases had been seen, though nothing was fitted to them."}, "values": {"host_band_gap_eV": 2.27, "stable_charges": [1, -1, -2], "further_charges_may_be_stable": true, "transition_levels": [{"charges": "+1/-1", "above_valence_band_eV": 0.16, "below_conduction_band_eV": 2.11}, {"charges": "-1/-2", "above_valence_band_eV": 1.38, "below_conduction_band_eV": 0.89}], "capture_of_a_carrier": {"charge_before": -2, "captures": "hole", "zero_phonon_line_eV": 1.38, "relaxation_energy_eV": 0.66, "mean_phonon_energy_meV": 60, "huang_rhys_factor": 10.9, "classical_barrier_to_nonradiative_capture_eV": 0.2, "emission_peak_if_radiative_eV": 0.73, "emission_width_at_300_K_eV": 0.52}}}, "DD-RSH-CAM": {"method": {"name": "DD-RSH-CAM supercell at one k-point, with the atoms relaxed from where r²SCAN left them after a search in PBEsol, and corrected for its size, with r²SCAN's changes of energy in a larger supercell of 160 atoms", "program": "Our DFT code, after the semilocal runs in VASP 6.6.1, with our own scripts for the search, the relaxations and the size correction", "known_error": "As it's run here, against 42 measured levels of 3d metals on a site (19 in Si or Ge), this method was 0.23 eV off on average, or 19% of the gap (89% at worst), where guessing mid-gap is 24% off. Any that it didn't find in the gap (7) count as at its edge. That missed our pass mark, since it often mistook the change from one guest to another. It gave no value for 3 more. As it's run here, 27 levels of 3d metals were 0.44 eV from measured ones on average, or 51% of their mean depth. We count that as a miss. Any that it didn't find in the gap (7) count as at its edge. It gave no value for 3 more, which may be the harder ones. The tests of the method as it's run here weren't blind: the calculation, and our rules for which values count, were refined after results on those cases had been seen, though nothing was fitted to them."}, "values": {"host_band_gap_eV": 2.31, "stable_charges": [2, 1, -1, -2], "further_charges_may_be_stable": true, "transition_levels": [{"charges": "+2/+1", "above_valence_band_eV": 0.03, "below_conduction_band_eV": 2.28}, {"charges": "+1/-1", "above_valence_band_eV": 0.25, "below_conduction_band_eV": 2.06}, {"charges": "-1/-2", "above_valence_band_eV": 1.0, "below_conduction_band_eV": 1.31}], "capture_of_a_carrier": {"charge_before": -1, "captures": "electron", "zero_phonon_line_eV": 1.31, "relaxation_energy_eV": 0.7, "mean_phonon_energy_meV": 71, "huang_rhys_factor": 9.8, "classical_barrier_to_nonradiative_capture_eV": 0.13, "emission_peak_if_radiative_eV": 0.61, "emission_width_at_300_K_eV": 0.56}}}}, "agreement": "The functionals r²SCAN, HSE06 and DD-RSH-CAM agree that this defect can turn positive (a donor level) or negative (an acceptor level), but not on its charges: in r²SCAN and HSE06 it is stable at a charge of +1, −1 and −2; in DD-RSH-CAM at +2, +1, −1 and −2. A level counts here however deep it is, and needn't dope the crystal. Further charges may be stable in each. Of the levels that can be compared, (−1/−2) differs most: r²SCAN, HSE06 and DD-RSH-CAM put it 78%, 61% and 43% of the way up their gaps, and differ by 35% of the gap. These results aren't independent: the hybrids start from r²SCAN's structures and spins, or from each other's, and try no other charge, and r²SCAN takes HSE06's band edges.", "formation_energy_from_the_elements_in_mid_gap": {"about": "The guest comes from its element at 0 K, and any atom that it replaces returns to its own, so no compound limits their chemical potentials. The Fermi level is in the middle of HSE06's gap, and each method has its own lowest charge there. The elements have r²SCAN's structures and magnetic orders in each method, but for weak moments and moves worth under 0.05 eV, and any change that r²SCAN found in a larger supercell is added in each. Unless it's noted otherwise, the r²SCAN and rev-vdW-DF2 values are VASP's, shifted by our DFT code's difference from it on single points in r²SCAN. The HSE06 value comes from the same code and supercells as its levels, with no dispersion forces. The rev-vdW-DF2 value comes from single points in VASP on r²SCAN's structures and spins, at each charge within 0.5 eV of the lowest in r²SCAN. HSE06's and rev-vdW-DF2's formation energies haven't been checked against measurements. HSE06's value rests on elemental Mn and Ta, and a hybrid is poorly suited to a magnetic metal.", "r²SCAN": {"program": "VASP, shifted towards our DFT code", "charge": -1, "energy_eV": 3.7}, "HSE06": {"program": "our DFT code", "charge": -1, "energy_eV": 4.07, "by_charge_with_fermi_level_at_valence_band_top_eV": {"+1": 4.87, "−1": 5.2, "−2": 6.58}}, "rev-vdW-DF2": {"program": "VASP, shifted towards our DFT code", "charge": -1, "energy_eV": 3.6}, "agreement": {"on_the_sign": "they agree", "spread_eV": 0.47, "spread_as_percent_of_the_mean_size": 12}}, "explaining_quantities": {"about": "These are for the first supercell, and the charges that came out stable, except those whose energy is only an estimate. Each functional relaxes from the last one's structure, and stops once it's predicted to gain under 8 meV more (16 in r²SCAN, after its first step), so distances may be a few hundredths of an Å off its own minimum, or still the last one's. One k-point can split bonds that should be equal, by as much as 6% for a soft centre in a narrow gap, and so a splitting of that size doesn't show a real distortion. A guest's move off its site may be false too. Orbitals are Kohn–Sham ones at the supercell's one k-point, which misses the band edges, and count from that functional's own valence-band top with no correction for the cell's charge, so they aren't transition levels. The nearest atoms needn't all be bonded.", "host_band_edges_on_r²SCAN's_structure_with_the_mean_potentials_aligned": {"r²SCAN": {"valence_band_top_eV": 0.0, "conduction_band_bottom_eV": 1.58}, "HSE06": {"valence_band_top_eV": -0.42, "conduction_band_bottom_eV": 1.85}}, "host_static_permittivity_in_r²SCAN_principal_values": [33.6, 38.1, 57.0], "r²SCAN": {"moments_and_shares": "within VASP's atomic spheres", "nearest_atoms_of_the_replaced_atom_Å": {"N": [1.95, 2.03, 2.03, 2.04, 2.23, 2.26]}, "by_charge": {"+1": {"nearest_atoms_Å": {"N": [1.62, 1.96, 1.97, 1.97, 2.05, 2.58]}, "guest_off_its_site_Å": 0.19, "largest_move_of_a_host_atom_Å": 0.28, "the_cell's_moment_μB": 1, "moment_on_the_guest_μB": 1.71, "highest_filled_orbital": {"eV": -0.21, "percent_on_the_guest": 1}, "lowest_empty_orbital": {"eV": 0.49, "percent_on_the_guest": 33}}, "-1": {"no_atom_moved_in_this_functional": true, "nearest_atoms_Å": {"N": [1.94, 1.95, 1.98, 1.99, 2.11, 2.24]}, "guest_off_its_site_Å": 0.08, "largest_move_of_a_host_atom_Å": 0.09, "the_cell's_moment_μB": 3, "moment_on_the_guest_μB": 2.91, "highest_filled_orbital": {"eV": -0.2, "percent_on_the_guest": 3}, "lowest_empty_orbital": {"eV": 1.64, "percent_on_the_guest": 46}}, "-2": {"nearest_atoms_Å": {"N": [1.94, 1.97, 2.09, 2.09, 2.11, 2.55]}, "guest_off_its_site_Å": 0.17, "largest_move_of_a_host_atom_Å": 0.17, "the_cell's_moment_μB": 4, "moment_on_the_guest_μB": 3.58, "highest_filled_orbital": {"eV": 0.93, "percent_on_the_guest": 49}, "lowest_empty_orbital": {"eV": 2.01, "percent_on_the_guest": 36}}}}, "HSE06": {"moments_and_shares": "Hirshfeld's and Voronoi's, in our DFT code", "nearest_atoms_of_the_replaced_atom_Å": {"N": [1.95, 2.03, 2.04, 2.04, 2.23, 2.25]}, "by_charge": {"+1": {"nearest_atoms_Å": {"N": [1.81, 1.98, 1.99, 2.0, 2.09, 2.11]}, "guest_off_its_site_Å": 0.14, "largest_move_of_a_host_atom_Å": 0.36, "the_cell's_moment_μB": 1, "moment_on_the_guest_μB": 2.79, "highest_filled_orbital": {"eV": -0.25, "percent_on_the_guest": 1}, "lowest_empty_orbital": {"eV": 1.4, "percent_on_the_guest": 9}}, "-1": {"nearest_atoms_Å": {"N": [1.95, 1.97, 1.99, 2.0, 2.1, 2.24]}, "guest_off_its_site_Å": 0.09, "largest_move_of_a_host_atom_Å": 0.09, "the_cell's_moment_μB": 3, "moment_on_the_guest_μB": 3.04, "highest_filled_orbital": {"eV": -0.23, "percent_on_the_guest": 1}, "lowest_empty_orbital": {"eV": 2.25, "percent_on_the_guest": 37}}, "-2": {"nearest_atoms_Å": {"N": [1.95, 1.98, 2.1, 2.11, 2.12, 2.56]}, "guest_off_its_site_Å": 0.17, "largest_move_of_a_host_atom_Å": 0.17, "the_cell's_moment_μB": 4, "moment_on_the_guest_μB": 3.66, "highest_filled_orbital": {"eV": 0.47, "percent_on_the_guest": 26}, "lowest_empty_orbital": {"eV": 2.79, "percent_on_the_guest": 17}}}}, "DD-RSH-CAM": {"moments_and_shares": "Hirshfeld's and Voronoi's, in our DFT code", "nearest_atoms_of_the_replaced_atom_Å": {"N": [1.95, 2.03, 2.04, 2.04, 2.23, 2.25]}, "by_charge": {"+2": {"nearest_atoms_Å": {"N": [1.88, 1.98, 1.98, 1.99, 2.09, 2.12]}, "guest_off_its_site_Å": 0.19, "largest_move_of_a_host_atom_Å": 0.34, "the_cell's_moment_μB": 0, "moment_on_the_guest_μB": 3.25, "highest_filled_orbital": {"eV": -0.3, "percent_on_the_guest": 1}, "lowest_empty_orbital": {"eV": 1.07, "percent_on_the_guest": 3}}, "+1": {"nearest_atoms_Å": {"N": [1.91, 1.99, 1.99, 2.03, 2.05, 2.13]}, "guest_off_its_site_Å": 0.18, "largest_move_of_a_host_atom_Å": 0.34, "the_cell's_moment_μB": 1, "moment_on_the_guest_μB": 3.29, "highest_filled_orbital": {"eV": -0.26, "percent_on_the_guest": 1}, "lowest_empty_orbital": {"eV": 1.53, "percent_on_the_guest": 10}}, "-1": {"nearest_atoms_Å": {"N": [2.01, 2.01, 2.01, 2.02, 2.11, 2.26]}, "guest_off_its_site_Å": 0.1, "largest_move_of_a_host_atom_Å": 0.09, "the_cell's_moment_μB": 3, "moment_on_the_guest_μB": 3.52, "highest_filled_orbital": {"eV": -0.23, "percent_on_the_guest": 1}, "lowest_empty_orbital": {"eV": 1.98, "percent_on_the_guest": 29}}, "-2": {"nearest_atoms_Å": {"N": [1.97, 2.02, 2.11, 2.13, 2.13, 2.52]}, "guest_off_its_site_Å": 0.15, "largest_move_of_a_host_atom_Å": 0.15, "the_cell's_moment_μB": 4, "moment_on_the_guest_μB": 3.88, "highest_filled_orbital": {"eV": 0.12, "percent_on_the_guest": 14}, "lowest_empty_orbital": {"eV": 2.72, "percent_on_the_guest": 29}}}}}, "structure": {"host": {"relaxed_in": "r²SCAN", "relaxed_by": "our DFT code", "cell": {"a": 3.872, "b": 10.262, "c": 10.298}, "sites": [["Ta", "4c", 0, 0.1966, 0.25], ["Ta", "8f", 0, 0.1334, 0.56], ["N", "4c", 0, 0.763, 0.25], ["N", "8f", 0, 0.047, 0.1187], ["N", "8f", 0, 0.3079, 0.0741]], "starting_structure": "a measured one from the Crystallography Open Database"}, "defect_in_r²SCAN": {"supercell_vectors_Å": [[0.0, -10.262, 0.0], [0.0, 0.0, 10.298], [-9.681, -5.131, 0.0]], "the_16_nearest_atoms_from_the_guest_by_charge_Å": {"+1": [["N", 0.0, -1.51, 0.59], ["N", -1.84, 0.68, -0.04], ["N", 1.85, 0.67, -0.04], ["N", 0.0, -0.7, -1.84], ["N", 0.01, 1.08, 1.74], ["N", 0.0, 2.0, -1.63], ["Ta", 0.01, -2.63, -1.56], ["Ta", -1.9, 1.84, 1.76], ["Ta", 1.92, 1.84, 1.76], ["Ta", -0.01, 0.77, -3.28], ["Ta", -1.89, 2.51, -1.39], ["Ta", 1.9, 2.51, -1.39], ["N", 0.0, -1.74, 3.15], ["Ta", 0.0, 0.13, 3.82], ["Ta", 0.01, -3.31, 1.91], ["Ta", 3.82, 0.1, -0.16]], "-1": [["N", 0.0, -0.88, -1.73], ["N", 0.01, -1.84, 0.66], ["N", -1.9, 0.51, 0.19], ["N", 1.91, 0.51, 0.18], ["N", 0.0, 1.69, -1.27], ["N", 0.01, 0.99, 2.01], ["Ta", 0.01, -2.74, -1.12], ["Ta", -0.01, 0.59, -3.12], ["Ta", -1.89, 1.65, 1.97], ["Ta", 1.93, 1.65, 1.97], ["Ta", -1.93, 2.31, -1.17], ["Ta", 1.93, 2.3, -1.17], ["N", -1.94, 3.21, 0.67], ["N", 1.95, 3.21, 0.67], ["Ta", -3.84, -0.07, 0.04], ["Ta", 3.85, -0.06, 0.05]], "-2": [["N", 0.01, -1.8, 0.72], ["N", 0.0, -0.89, -1.76], ["N", -1.96, 0.65, 0.33], ["N", 1.96, 0.65, 0.33], ["N", 0.0, 1.74, -1.19], ["N", 0.0, 1.2, 2.25], ["Ta", 0.0, -2.68, -1.05], ["Ta", -0.01, 0.65, -3.02], ["Ta", -1.93, 2.36, -1.03], ["Ta", 1.93, 2.36, -1.03], ["Ta", -1.9, 1.74, 2.1], ["Ta", 1.92, 1.74, 2.1], ["N", 1.94, 1.36, -3.03], ["N", -1.94, 1.36, -3.03], ["Ta", -3.85, 0.03, 0.17], ["Ta", 3.85, 0.03, 0.18]]}}}, "notes": {"on all the methods": ["Charges from +2 to −2 were calculated, in a supercell of 80 atoms whose images lie 10.3 Å apart. There, at one mean-value k-point, away from Γ, VASP relaxed 129 defect structures with PBEsol, and then, with r²SCAN, the best at each charge that the defect held. A relaxation stops, often at its first step in the second functional, once it is predicted to gain under 4 meV more in the first or 8 meV in the second (16 after its first step), and that gain is counted. One that runs out of steps may have up to 50 meV left. The size correction (after Kumagai and Oba) uses a static permittivity of 34 to 57 by axis. Of the structures in PBEsol, 36 began from random distortions on the reported site, at charges of +2, +1, 0, −1 and −2. Where PBEsol left other forms near the best there, the lowest few were relaxed in r²SCAN too. Last, six in PBEsol began from the best structure of a nearby charge. That stage found no clearly lower state that is counted. Each of two sites of Ta had its own search through the charges. The numbers here are for the site Ta2, on which the defect costs least in r²SCAN, to within 0.05 eV, at a charge of −1.", "The levels on the other site are only for information, and are from r²SCAN's energies in the first supercell, counted from HSE06's valence-band top. On Ta1 it costs 0.29 eV more in mid-gap, and has (0/−1) not settled; (−1/−2) at 1.40 eV; (−2/−3) at 1.99 eV. So a lower state on another site may have been missed.", "Only the nearest neighbours are listed, so longer bonds may be left out.", "An element's sites are numbered in the order in which the structure lists them.", "Every value leaves out spin–orbit coupling, which in r²SCAN hardly changes the host's gap.", "The host was relaxed with its symmetry kept. On a coarser k-mesh that both codes took, VASP's gap with the supercell's PAW files differs from our DFT code's in HSE06 by −0.074 eV (−3.2%), and in DD-RSH-CAM by −0.147 eV (−6.4%). The conduction-band bottom is set by our DFT code's gap, so depths below it from VASP's cells would change by as much against VASP's own.", "DD-RSH-CAM's share of exact exchange comes from the electronic permittivity in r²SCAN, and wasn't made self-consistent. Fitted to the screening in the random-phase approximation on r²SCAN's bands, its inverse range is 1.43 Å⁻¹.", "The search can still miss a lower structure. In 91 settled defects of a random sample, twelve further random starting structures at each charge that they held lowered the least energy at some Fermi level by over 0.1 eV in 11, in r²SCAN's first supercell. The median of those falls was 0.4 eV (17% of the gap), and the largest 1.9 eV. Counting unstable charges too, 27 of 424 states fell by over 0.1 eV. This record's values include no such further random structures.", "To scale any error here, 0.1 eV is 4.4% of this crystal's gap in HSE06. The tests and other runs of ours that the methods' notes cite mostly used earlier builds of the programs."], "on r²SCAN": ["Aligned by the mean electrostatic potential, HSE06's valence-band top lies 0.42 eV below r²SCAN's, and its conduction-band bottom 0.26 eV above r²SCAN's, whose gap is 1.58 eV with the supercell's settings. Unless it is said below, a deep level stays put while those edges move, so its depth changes by that edge's shift.", "With r²SCAN, VASP also relaxed the states that are stable or nearly so in a larger supercell, of 160 atoms whose images lie 12.9 Å apart, and corrected them likewise. That changed their energies by −0.01 eV at +2, −0.01 eV at +1, +0.01 eV at 0, +0.01 eV at −1 and +0.04 eV at −2. The results include those changes, while the structures and the relaxation that follows a capture are the first cell's. Any other charge takes the change of the nearest one that was repeated. Counting from the valence-band top, the first cell alone gave (+1/−1) at 0.33 eV; (−1/−2) at 1.75 eV.", "The level (+1/−1) takes more than one electron at once, but there the charge 0 lies 0.06 eV higher, so near that a negative U isn't shown.", "At a charge of +1, with one unpaired electron and 69% of the atoms' spin on one Mn, it has 5 N at 1.62 to 2.05 Å, where Ta had 6 N at 1.95 to 2.26 Å (of which 1 N is now 2.58 Å away). At a charge of −1, with three unpaired electrons and 90% of the atoms' spin on one Mn, it has 6 N at 1.94 to 2.24 Å, where Ta had 6 N at 1.95 to 2.26 Å. At a charge of −2, with four unpaired electrons and 89% of the atoms' spin on one Mn, it has 5 N at 1.94 to 2.11 Å, where Ta had 6 N at 1.95 to 2.26 Å (of which 1 N is now 2.55 Å away).", "By these energies the crystal can't form from N₂ at 1000 K and 1 bar (−1.03 eV for N), so the growth that needs the least of that gas is taken, whether or not it is the best.", "At a charge of −2 the defect can capture a hole from the valence-band top, which frees 1.78 eV. The atoms then move, by 2.1 amu^½ Å in mass-weighted distance, and give 0.58 eV to phonons, so the emission peaks at 1.20 eV. Of that relaxation, 0.11 eV is the correction for the cell's size, mostly for the ions' polarisation beyond it. The motion and its forces are only those within the cell. By the forces that set off that motion, the phonons' mean energy is 60 meV, and so the Huang–Rhys factor is 9.7. That makes the band 0.44 eV wide at half its height in the cold, and 0.49 eV at 300 K. The two states' parabolas cross 0.61 eV up, which is the classical barrier to capture without light. Any error in HSE06's gap passes into these energies. Stiff modes rule the phonons' mean energy, so the Huang–Rhys factor is a lower bound. This isn't the light of a transition within Mn's own d or f shells, which wasn't calculated. In our tests of an earlier version of this method in GaN, emission peaks were 0.15 to 0.9 eV too low, or 4 to 26% of its gap.", "Where Mn has a partly filled d or f shell, its levels are less sure, since r²SCAN misplaces such a shell.", "The chemical potentials rest on energies at 0 K in r²SCAN, by our DFT code, of the elements, the host and any competing phases, each relaxed within its symmetry and searched for lower magnetic states in small cells. Those phases were picked from lists of known and predicted crystals by earlier calculations and learned potentials' estimates, so one may have been missed. Unmeasured cells that seem to be only the host with a little of the guest weren't counted.", "The potentials depend on a compound of which our lists have no measured structure. If it isn't really so stable, the defect would usually cost less."], "on HSE06": ["Our DFT code then relaxed the perfect cell and five of the defect's structures in HSE06, on the same lattice. The perfect cell's atoms moved by up to 0.01 Å, which gained 0.03 eV, and the defect's structures were given the same moves beforehand. The valence-band top and the gap of 2.27 eV are HSE06's by our DFT code for the crystal's own cell, whose atoms were relaxed likewise, but on a k-mesh and with its symmetry kept. That hardly changed the gap.", "At each structure's end our DFT code searched for a lower electronic state, with the net spin free. The atoms were held in that search, so it can miss a state that is lower only once they have moved. At a charge of +2 the state that counts is that search's, with opposed moments and no net spin, and lies 0.85 eV below the state with no net spin from which the search began, which is part of its gain on relaxing.", "With r²SCAN, VASP also relaxed the states that are stable or nearly so in a larger supercell, of 160 atoms whose images lie 12.9 Å apart, and corrected them likewise. That changed their energies by −0.01 eV at +2, −0.01 eV at +1, +0.01 eV at 0, +0.01 eV at −1 and +0.04 eV at −2. HSE06 wasn't run in that cell, and its energies at those charges are given the same changes. Any other charge takes the change of the nearest one that was repeated.", "As the Fermi level rises through the gap, the defect's charge goes from +1 to −1, then −2. (+1/−1) lies 0.16 eV above the valence-band top and 2.11 eV below the conduction-band bottom. It takes more than one electron at once, but there the charge 0 lies 0.05 eV higher, so near that a negative U isn't shown. (−1/−2) lies 1.38 eV above the valence-band top and 0.89 eV below the conduction-band bottom.", "Counting from the valence-band top, the study from r²SCAN's energies, in the same gap, has (+1/−1) at 0.34 eV; (−1/−2) at 1.78 eV.", "At a charge of +1, with one unpaired electron and 88% of the atoms' spin on one Mn and one N, it has 6 N at 1.81 to 2.11 Å, where Ta had 6 N at 1.95 to 2.25 Å. At a charge of −1, with three unpaired electrons and 90% of the atoms' spin on one Mn, it has 6 N at 1.95 to 2.24 Å, where Ta had 6 N at 1.95 to 2.25 Å. At a charge of −2, with four unpaired electrons and 89% of the atoms' spin on one Mn, it has 5 N at 1.95 to 2.12 Å, where Ta had 6 N at 1.95 to 2.25 Å (of which 1 N is now 2.56 Å away).", "The defect's own relaxation in HSE06 gained 1.08 eV at +2, 0.28 eV at +1, 0.26 eV at 0, 0.02 eV at −1 and 0.03 eV at −2.", "At a charge of −2 the defect can capture a hole from the valence-band top, which frees 1.38 eV. The atoms then move, by 2.3 amu^½ Å in mass-weighted distance, and give 0.66 eV to phonons, so the emission peaks at 0.73 eV. Of that relaxation, 0.13 eV is the correction for the cell's size, mostly for the ions' polarisation beyond it. The motion and its forces are only those within the cell. By the forces that set off that motion, the phonons' mean energy is 60 meV, and so the Huang–Rhys factor is 11. That makes the band 0.47 eV wide at half its height in the cold, and 0.52 eV at 300 K. The two states' parabolas cross 0.20 eV up, which is the classical barrier to capture without light. Any error in HSE06's gap passes into these energies. Stiff modes rule the phonons' mean energy, so the Huang–Rhys factor is a lower bound. This isn't the light of a transition within Mn's own d or f shells, which wasn't calculated. This hybrid's light, as it's calculated here, wasn't checked against measurement.", "Where Mn has a partly filled d or f shell, its levels are less sure, since its starting structures and spins come from semilocal functionals, and a hybrid too can misplace such a shell.", "The search can miss holes that are trapped on separate anions, and the hybrid was given a further start for them only where its notes say so, on one choice of atoms. So a state with several holes may lie lower than any here, by some tenths of an eV or more, which would move or add levels on the valence band's side."], "on DD-RSH-CAM": ["Our DFT code then relaxed the perfect cell and five of the defect's structures in DD-RSH-CAM, on the same lattice. The perfect cell's atoms moved by up to 0.01 Å, which gained 0.04 eV, and the defect's structures were given the same moves beforehand. The valence-band top and the gap of 2.31 eV are DD-RSH-CAM's by our DFT code for the crystal's own cell, whose atoms were relaxed likewise, but on a k-mesh and with its symmetry kept. That widened the gap by 0.01 eV. DD-RSH-CAM's share of exact exchange falls from 100% at short range to 11% at long range, which is the inverse of the crystal's electronic permittivity, and is half way between at 0.3 Å. Where a band edge is made of d levels whose shell isn't full, DD-RSH-CAM's gap can be far too wide: by 1 to 3 eV in the monoxides from MnO to NiO (Liu et al., 2020, J. Phys.: Condens. Matter 32, 015502). In our tests it is 0.7 eV too wide in TiO₂, whose shell is empty, and in LiCoO₂, whose cobalt has no moment, it is 6.5 eV where HSE06 gives 4.2.", "At each structure's end our DFT code searched for a lower electronic state, with the net spin free. The atoms were held in that search, so it can miss a state that is lower only once they have moved. At a charge of +2 the state that counts is that search's, with opposed moments and no net spin, and lies 3.12 eV below the state with no net spin from which the search began, which is part of its gain on relaxing.", "With r²SCAN, VASP also relaxed the states that are stable or nearly so in a larger supercell, of 160 atoms whose images lie 12.9 Å apart, and corrected them likewise. That changed their energies by −0.01 eV at +2, −0.01 eV at +1, +0.01 eV at 0, +0.01 eV at −1 and +0.04 eV at −2. DD-RSH-CAM wasn't run in that cell, and its energies at those charges are given the same changes. Any other charge takes the change of the nearest one that was repeated.", "As the Fermi level rises through the gap, the defect's charge goes from +2 to +1, then −1, then −2. (+2/+1) lies 0.03 eV above the valence-band top and 2.28 eV below the conduction-band bottom. (+1/−1) lies 0.25 eV above the valence-band top and 2.06 eV below the conduction-band bottom. It takes more than one electron at once, but there the charge 0 lies 0.06 eV higher, so near that a negative U isn't shown. (−1/−2) lies 1.00 eV above the valence-band top and 1.31 eV below the conduction-band bottom.", "Counting from the valence-band top, the study from r²SCAN's energies, in HSE06's gap of 2.3 eV, has (+1/−1) at 0.34 eV; (−1/−2) at 1.78 eV. That puts (+1/−1) 1.93 eV and (−1/−2) 0.49 eV below HSE06's conduction-band bottom.", "At a charge of +2, it has 6 N at 1.88 to 2.12 Å, where Ta had 6 N at 1.94 to 2.25 Å. At a charge of +1, with one unpaired electron and 84% of the atoms' spin on one Mn and one N, it has 6 N at 1.91 to 2.13 Å, where Ta had 6 N at 1.94 to 2.25 Å. At a charge of −1, with three unpaired electrons and 82% of the atoms' spin on one Mn, it has 6 N at 2.01 to 2.26 Å, where Ta had 6 N at 1.94 to 2.25 Å. At a charge of −2, with four unpaired electrons and 88% of the atoms' spin on one Mn, it has 5 N at 1.97 to 2.13 Å, where Ta had 6 N at 1.94 to 2.25 Å (of which 1 N is now 2.52 Å away).", "The defect's own relaxation in DD-RSH-CAM gained 3.41 eV at +2, 0.91 eV at +1, 0.55 eV at 0, 0.07 eV at −1 and 0.05 eV at −2.", "At a charge of −1 the defect can capture an electron from the conduction-band bottom, which frees 1.31 eV. The atoms then move, by 2.1 amu^½ Å in mass-weighted distance, and give 0.70 eV to phonons, so the emission peaks at 0.61 eV. Of that relaxation, 0.21 eV is the correction for the cell's size, mostly for the ions' polarisation beyond it. The motion and its forces are only those within the cell. By the forces that set off that motion, the phonons' mean energy is 71 meV, and so the Huang–Rhys factor is 9.8. That makes the band 0.53 eV wide at half its height in the cold, and 0.56 eV at 300 K. The two states' parabolas cross 0.13 eV up, which is the classical barrier to capture without light. Any error in DD-RSH-CAM's gap passes into these energies. Stiff modes rule the phonons' mean energy, so the Huang–Rhys factor is a lower bound. This isn't the light of a transition within Mn's own d or f shells, which wasn't calculated. This hybrid's light, as it's calculated here, wasn't checked against measurement.", "Where Mn has a partly filled d or f shell, its levels are less sure, since its starting structures and spins come from semilocal functionals, and a hybrid too can misplace such a shell. That near the valence-band top, and at so high a charge, (+2/+1) may not lie in the gap at all, given the error of the correction for the cell's size.", "The search can miss holes that are trapped on separate anions, and the hybrid was given a further start for them only where its notes say so, on one choice of atoms. So a state with several holes may lie lower than any here, by some tenths of an eV or more, which would move or add levels on the valence band's side."]}, "run_times": ["HSE06 single point, with a search for lower states, in our DFT code, 2 runs (80 atoms): 674 to 1,092 s each on 8 vCPUs (AMD EPYC).", "HSE06 relaxation, with a search for lower states, in our DFT code, 6 runs (80 atoms): 453 to 9,342 s each on 8 vCPUs (AMD EPYC, Intel Xeon).", "HSE06 band edges of the host in our DFT code (16 atoms): 33 s on 16 vCPUs (AMD EPYC).", "HSE06 relaxation of the host's own cell in our DFT code (16 atoms): 104 s on 8 vCPUs (AMD EPYC).", "HSE06 band edges of the host in our DFT code (16 atoms): 78 s on 8 vCPUs (AMD EPYC).", "DD-RSH-CAM single point, with a search for lower states, in our DFT code, 2 runs (80 atoms): 1,794 to 1,801 s each on 8 vCPUs (AMD EPYC, Intel Xeon).", "DD-RSH-CAM relaxation, with a search for lower states, in our DFT code, 6 runs (80 atoms): 1,071 to 10,860 s each on 8 vCPUs (AMD EPYC, Intel Xeon).", "DD-RSH-CAM band edges of the host in our DFT code (16 atoms): 43 s on 16 vCPUs (AMD EPYC).", "DD-RSH-CAM relaxation of the host's own cell in our DFT code (16 atoms): 138 s on 8 vCPUs (AMD EPYC).", "DD-RSH-CAM band edges of the host in our DFT code (16 atoms): 245 s on 8 vCPUs (Intel Xeon).", "HSE06 single point of a reference in our DFT code, 2 runs (1 to 29 atoms): 34 to 1,140 s each on 8 vCPUs (AMD EPYC).", "r²SCAN single point, with a search for lower states, in our DFT code, 4 runs (80 atoms): 65 to 159 s each on 8 vCPUs (AMD EPYC).", "r²SCAN single point of a reference in our DFT code, 2 runs (1 to 29 atoms): 5 to 81 s each on 8 vCPUs (AMD EPYC)."]}